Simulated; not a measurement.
{"formula": "VCo2Ir", "space_group": "P4/mmm", "property": "phonon-limited electrical resistivity", "method": {"name": "An attempt at harmonic phonons and their coupling to each spin's electrons by linear response in PBEsol, without spin–orbit coupling", "program": "dft", "known_error": "It leaves out magnons and disorder of the spins, and in our tests it gave 0.24 to 0.79 times the measured resistivities of seven magnets that are ordered at 300 K, and Fe's current a polarisation of 21%, against 77% measured in a film (arXiv:2412.20531)."}, "notes": ["It's in PBEsol since we don't run r²SCAN's linear response on magnets.", "The remaining notes are on the crystal's structure and ground state.", "r²SCAN puts the magnetic metals Cr, Fe and Co too low in energy beside many of their compounds, so one that has been made can seem unstable, most of all where that element is among its competing phases.", "r²SCAN can give a metal moments that are too large, or that the real one lacks, and can choose the wrong order."], "values": {"resistivity_300K_microohm_cm": null}, "structure": {"cell": {"a": 3.624, "c": 3.666}, "sites": [["V", "1a", 0, 0, 0], ["Co", "2e", 0, 0.5, 0.5], ["Ir", "1c", 0.5, 0.5, 0]], "relaxed_in": "r²SCAN", "starting_structure": "a calculated one from the Alexandria database"}, "ground_state": {"method": "r²SCAN", "program": "dft", "energy_above_hull_meV_per_atom": 79, "magnetic_order": "ferrimagnetic"}, "notes_on_the_results": {"notes": ["No value is given. PBEsol loses its moments, so the response would be of another state than the ground state's. Either state may be the real one."]}, "run_times": {"this_property": ["PBEsol single point (4 atoms, 200 k-points, spin-polarised): 10 s on 4 vCPUs (Intel Xeon).", "PBEsol relaxation, 2 runs (4 atoms, 6 steps): 11 s (700 k-points) and 31 s (4,394 k-points) on 4 vCPUs (Intel Xeon).", "PBEsol relaxation (4 atoms, 4,394 k-points, spin-polarised, 2 steps): 8 s on 16 vCPUs (Intel Xeon).", "Together these used 5.6 vCPU-minutes."]}}